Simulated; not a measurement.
{"fragment": "RhCl", "formula": "RhCl", "covered_by": "Cl*, 4 in the cell, or 4.0 a nm²", "face": "RhAl(110)", "about": "Part of a network of reactions for the thermal atomic layer deposition of RhAl on itself. The slab was cut from the crystal at rev-vdW-DF2's lattice (a = 2.990 Å), and is 6.4 Å thick, with its lowest 50% of atoms held and Al and Rh outermost. In rev-vdW-DF2 it had the lowest surface energy of 8 endings of 5 low-index faces that aren't polar, each in its smallest cell, at chemical potentials midway between those of the film's equilibria with its two neighbouring solids. In rev-vdW-DF2's tests of this slab with Cl, CO and an adatom, a finer k-mesh than the energies' moved an energy of adsorption by up to 0.04 eV (2.3%), a wider cell (where the site was the same) by 0.009 eV (0.5%), and more held layers by 0.06 eV (3.7%), where the percentages are of those energies' mean size.", "method": "Plane-wave PAW DFT in our DFT code. rev-vdW-DF2 made the structures and vibrations, from starts that learned potentials proposed, and r²SCAN+rVV10, optB88-vdW and RPBE are single points on those structures. optB88-vdW is close kin to rev-vdW-DF2, so their agreement shows little. RPBE has no dispersion, so it binds large fragments too weakly, to the slab and to each other. A star marks what is adsorbed. Energies are electronic, with no zero-point energy unless they say so. PET-MAD ran with D3 dispersion. The slab is Al32Rh32, with its lowest 32 atoms held, in a cell of 1.01 nm² by 22.5 Å, with a dipole correction. Its k-mesh is 2×2 shifted for structures and 3×3 for energies, which are extrapolated from a Gaussian smearing of 0.2 eV. Each energy had a search for lower electronic states. rev-vdW-DF2's also tested for a magnet, and the other methods have spin only where it found one. In a bond or a structure the slab's atoms are marked (s) and the layer's (l), and z is from the slab's highest atom under the layer alone. Atoms count as bonded within 1.22 times the sum of their covalent radii plus 0.1 Å, and hollows of different stacking aren't told apart. Wavenumbers are with the slab held still, so by the reduced mass the stretch of a bond to one of its atoms is too low, by up to about half where that atom is much the lighter. The layer is held still too, so the stretch of a heavy atom's bond to one of its light atoms can be several times too low. The layer's copies are spectators, and whatever the equation names is added to them. Every structure has that same count, which stay whole on the slab but are arranged anew, and its energy is taken against the layer alone, as its own search arranged it, which needn't be the lowest way. What is added can squeeze the spectators into the rest of a small cell, which can cost more than on a wide face at this coverage. Only a metal atom that is added, bare or in a complex, may bond to spectators, and not if one of its ligands is their like. Any other bond to one counts as another species, and so as another step. Whether such a layer would form, or last at a process's temperature, isn't tested here.", "the_layer_alone_in_rev-vdW-DF2": {"copies_by_their_bonds": {"Cl to 1 Al and 2 Rh": 4}}, "known_errors": ["Against 9 binding energies of H, O and small molecules on Ru, Rh and Ir, derived from measurements, the mean absolute error was 0.33 eV (29% of the mean size) in rev-vdW-DF2, 0.49 (43%) in r²SCAN+rVV10, 0.33 (29%) in optB88-vdW and 0.29 (25%) in RPBE. In rev-vdW-DF2, all of them were too strong. RPBE's error is mostly that of NH₃ and two alkanes, which it binds too weakly or not at all. In rev-vdW-DF2, 7 differences between them of over 0.2 eV (0.61 on average) were 25% off, and 100% had the right sign. So rev-vdW-DF2 missed our pass mark (0.2 eV and 25%, with differences under 50% off and 85% right in sign). Trends between faces are barely tested. No measured case had a halogen, a precursor or a large ligand, or was on Mo or a compound.", "In all 26 whole reactions that were checked against tabulated enthalpies (of metal halides, carbonyls and RuO₄), all four methods put the way from the gaseous precursor to the film too far uphill, by a mean 1.6 to 1.9 eV a molecule (47% to 57% of the mean size). Their spread doesn't show this error, and how it's shared among the steps is unknown.", "That check is of clean faces. Among spectators only two values were checked, water's binding among O on Ru and CO's barrier to burning among O on Rh (with 0.44 of a layer, against the measured 0.5), and the mean absolute error was 0.18 eV (20% of the mean size) in rev-vdW-DF2, 0.33 (37%) in r²SCAN+rVV10, 0.18 (21%) in optB88-vdW and 0.27 (30%) in RPBE. These are too few for a pass.", "A lower arrangement may exist. A fragment that is no step's reactant has seldom had such a start.", "Of 161 random states and tops on covered faces, a search twice as long from another seed found one lower by over 0.1 eV for 29 (18%), by 1.12 eV at most, and only a higher one for 25. It found one for 1 of the 2 that had none.", "In 14 random cases with no spin in the narrower cells, VASP's r²SCAN+rVV10 gave the saddles' heights over their two ends within 0.008 eV of this program's on average (1.0% of their mean size), and 0.04 eV at worst."], "search": "The learned potential PET-MAD relaxed 72 starts, and then 32 changes to the lowest. Some were set aside, as it bonded to a spectator (39 starts). Another learned potential relaxed the lowest again. DFT relaxed 4 of the proposed structures.", "reaction": "Rh(solid) + HCl(g) → RhCl* + 0.5 H2(g)", "its_energy_eV": {"covered": {"rev-vdW-DF2": 0.01, "r²SCAN+rVV10": -0.02, "optB88-vdW": -0.17, "RPBE": 0.22, "range": "0.39 eV, 371% of their mean size (0.18 eV without RPBE)", "signs": "differ, but only by RPBE's"}, "clean": {"rev-vdW-DF2": -0.15, "r²SCAN+rVV10": -0.25, "optB88-vdW": -0.28, "RPBE": 0.03}}, "rise_from_the_clean_face_eV": {"rev-vdW-DF2": 0.16, "r²SCAN+rVV10": 0.23, "optB88-vdW": 0.11, "RPBE": 0.19, "range": "0.12 eV, 70% of their mean size (0.12 eV without RPBE)", "signs": "agree"}, "in_rev-vdW-DF2": {"bonded": "Rh to 2 Al and 2 Rh; Cl to 1 Rh", "bonded_on_the_clean_face": "Rh to 2 Al and 2 Rh; Cl to 1 Rh", "bonds_to_the_slab_Å": {"Rh1–Al(s)": [2.33, 2.33], "Rh1–Rh(s)": [2.7, 2.78], "Cl2–Rh(s)": [2.5]}, "own_bonds_Å": {"Rh1–Cl2": 2.35}, "bader_charge_e": -1.16, "bader_charges_e": {"Rh1": -0.72, "Cl2": -0.43}, "work_function_eV": {"the_layer_alone": 5.12, "with_it": 5.43}, "wavenumbers_cm-1": "66 90 143 156 185 271", "to_the_nearest_spectators_Å": ["Rh1–Cl(l) 3.29", "Cl2–Cl(l) 3.59", "Rh1–Cl(l) 3.91"], "structure_Å": "Rh1 0.00 0.00 1.66; Cl2 1.78 -1.30 2.47; Al(s) -1.02 -1.25 -0.03; Al(s) 0.88 1.30 -0.06; Rh(s) -1.75 1.25 -0.10; Rh(s) 1.69 -1.26 -0.02; Cl(l) -1.97 2.61 2.04; Cl(l) 5.26 -2.02 1.91; Cl(l) -1.45 -3.62 1.99"}, "run_times": ["a search for a fragment's layers with the learned potential PET-MAD (80 atoms): 2,173 s on 16 vCPUs (AMD EPYC).", "anneals by molecular dynamics, and relaxations with a learned potential, and not DFT (68 atoms): 109 s on one shared H100.", "relaxations with a learned potential, and not DFT, 2 runs (68 to 70 atoms): 1 to 2 s each on one shared H100.", "rev-vdW-DF2 relaxation of a slab in our DFT code, 9 runs (68 to 70 atoms): 37 to 197 s each on 16 vCPUs (AMD EPYC, Intel Xeon).", "rev-vdW-DF2 single point on a slab in our DFT code, with a search for lower electronic states, 3 runs (68 to 70 atoms): 16 to 207 s each on 16 vCPUs (AMD EPYC).", "a search for a fragment's poses with the learned potential PET-MAD (66 atoms): 84 s on 16 vCPUs (AMD EPYC).", "a search for a fragment's poses among spectators with the learned potential PET-MAD (70 atoms): 190 s on 16 vCPUs (Intel Xeon).", "r²SCAN+rVV10 single point on a slab in our DFT code, with a search for lower electronic states, 2 runs (68 to 70 atoms): 116 to 190 s each on 16 vCPUs (AMD EPYC, Intel Xeon).", "optB88-vdW single point on a slab in our DFT code, with a search for lower electronic states, 2 runs (68 to 70 atoms): 28 to 57 s each on 16 vCPUs (AMD EPYC, Intel Xeon).", "RPBE single point on a slab in our DFT code, with a search for lower electronic states, 2 runs (68 to 70 atoms): 19 to 39 s each on 16 vCPUs (AMD EPYC).", "rev-vdW-DF2 force constants of an adsorbate by finite differences in our DFT code (70 atoms): 132 s on 16 vCPUs (AMD EPYC)."]}